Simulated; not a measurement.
{"series": "A molecule breaks one of a surface atom's bonds (the etchant: H₂O; the surface: β-Si₃N₄(0001) with 6.0 NH₂ and 6.0 NH per nm²; the site: 1; the bond: to *N (a back bond); the atom's end groups: (OH)₃; the atom's bonds to the solid: 1; the earlier steps: 2 × H₂O)", "what_changes": "the proton's relay", "about": "These values are gathered from the members' own records, and the series may have further members that aren't given here. A pair of members is compared in the methods that have both. The methods disagree on it if two put it in opposite orders, each by more than any stated margin, and it's otherwise too close to tell if one is within that margin. Signs are counted likewise. A percentage is null where the mean size is within the margin. Agreement between methods doesn't show that they're right.", "quantities": [{"quantity": "the reaction energy, in eV", "methods_and_checks": [{"for": ["NH₃"], "about": "Plane-wave PAW DFT on slabs in the DFT code, with no zero-point terms. A learned potential proposed the structures, r²SCAN+rVV10 converged them, and any other method is a single point on those. Where 17 saddles from the same search were set against experiments, mostly for small molecules on silicon and metals, r²SCAN+rVV10's energy from the gas was off by 0.38 eV on average (70% of their mean size), and too low in 16. Against seven measured activation energies of eliminations from silanes, halodisilanes and germanes in the gas, r²SCAN+rVV10 with zero-point terms was off by 0.18 eV on average (8%), and missed our mark on the changes between like reactions (0.28 eV off, or about 100% of their mean size). On those molecules ωB97M-V (7%) and CCSD(T) (5%) met our marks. The highest step of one atom's removal didn't predict the measured activation energies of eight whole etches of Si and SiO₂, and missed our mark. Three of those, all by halogens or their atoms, had a stage for which no path to a stable product was found, and the other five were off by 0.8 eV on average (about 80%). RPBE has no dispersion term, so can put a state that dispersion binds, as it does a large adsorbed molecule, far too high. The methods' agreement is therefore also counted without it. A relay comes back unchanged, so it can't change this energy. Any differences here only show which forms of the surface and the product each case's search found."}, {"for": ["none"], "about": "Plane-wave PAW DFT on slabs in the DFT code, with no zero-point terms. A learned potential proposed the structures, r²SCAN+rVV10 converged them, and any other method is a single point on those. Where 17 saddles from the same search were set against experiments, mostly for small molecules on silicon and metals, r²SCAN+rVV10's energy from the gas was off by 0.38 eV on average (70% of their mean size), and too low in 16. Against seven measured activation energies of eliminations from silanes, halodisilanes and germanes in the gas, r²SCAN+rVV10 with zero-point terms was off by 0.18 eV on average (8%), and missed our mark on the changes between like reactions (0.28 eV off, or about 100% of their mean size). On those molecules ωB97M-V (7%) and CCSD(T) (5%) met our marks. The highest step of one atom's removal didn't predict the measured activation energies of eight whole etches of Si and SiO₂, and missed our mark. Three of those, all by halogens or their atoms, had a stage for which no path to a stable product was found, and the other five were off by 0.8 eV on average (about 80%). RPBE has no dispersion term, so can put a state that dispersion binds, as it does a large adsorbed molecule, far too high. The methods' agreement is therefore also counted without it. A value “on a cluster” is a hybrid's on the slab, corrected to the named method on a cluster that is cut from it, and so isn't independent of that hybrid's. A relay comes back unchanged, so it can't change this energy. Any differences here only show which forms of the surface and the product each case's search found."}], "members": [{"member": "NH₃", "note": "Its own record lists a doubt.", "r²SCAN+rVV10": -0.1, "HSE06-D3(BJ)": 0.0, "rev-vdW-DF2": -0.1, "RPBE": -0.89, "ωB97M-V": -0.08}, {"member": "none", "note": "Its own record lists a doubt.", "r²SCAN+rVV10": -0.08, "CCSD(T) on a cluster": -0.07, "HSE06-D3(BJ)": 0.02, "rev-vdW-DF2": -0.08, "RPBE": -0.88, "ωB97M-V": -0.06}], "agreement": {"margin": 0.03, "all methods but RPBE and CCSD(T) on a cluster": {"on_each_member's_sign": {"agree": 0, "disagree": 0, "too_close_to_tell": 2}, "on_each_pair's_order": {"agree": 0, "disagree": 0, "too_close_to_tell": 1}}, "all methods": {"on_each_member's_sign": {"agree": 0, "disagree": 0, "too_close_to_tell": 2}, "on_each_pair's_order": {"agree": 0, "disagree": 0, "too_close_to_tell": 1}}, "HSE06-D3(BJ) against r²SCAN+rVV10": {"on_each_member's_sign": {"agree": 0, "disagree": 0, "too_close_to_tell": 2}, "on_each_pair's_order": {"agree": 0, "disagree": 0, "too_close_to_tell": 1}, "mean_difference": 0.1, "mean_absolute_difference_as_percent_of_the_mean_size": 111.1, "mean_absolute_difference_in_changes_between_members_as_percent_of_their_mean_size": null}, "rev-vdW-DF2 against r²SCAN+rVV10": {"on_each_member's_sign": {"agree": 2, "disagree": 0}, "on_each_pair's_order": {"agree": 0, "disagree": 0, "too_close_to_tell": 1}, "mean_difference": 0.0, "mean_absolute_difference_as_percent_of_the_mean_size": 0.0, "mean_absolute_difference_in_changes_between_members_as_percent_of_their_mean_size": null}, "ωB97M-V against r²SCAN+rVV10": {"on_each_member's_sign": {"agree": 2, "disagree": 0}, "on_each_pair's_order": {"agree": 0, "disagree": 0, "too_close_to_tell": 1}, "mean_difference": 0.02, "mean_absolute_difference_as_percent_of_the_mean_size": 22.2, "mean_absolute_difference_in_changes_between_members_as_percent_of_their_mean_size": null}, "RPBE against r²SCAN+rVV10": {"on_each_member's_sign": {"agree": 2, "disagree": 0}, "on_each_pair's_order": {"agree": 0, "disagree": 0, "too_close_to_tell": 1}, "mean_difference": -0.795, "mean_absolute_difference_as_percent_of_the_mean_size": 883.3, "mean_absolute_difference_in_changes_between_members_as_percent_of_their_mean_size": null}}}]}